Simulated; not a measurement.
{"title": "H₂O forming from OH and a neighbouring OH, on bare rutile SnO₂(110) (after 2 HCl)", "sort": "an anion's removal by a neighbour's proton", "process": "chemical etching, by neutral molecules or atoms in a vacuum, with no ions, light or solvent", "equation": "*OH + *OH → *O + H₂O(g)", "notation": "A star marks an atom that is bound to the rest of the solid, a dot a dangling bond, and (g) one molecule or atom in the gas.", "surface": "bare rutile SnO₂(110). The surface had already been through *Sn + *O + HCl(g) → *Sn–Cl + *O–H. Then came *Sn + *O + HCl(g) → *Sn–Cl + *O–H. Each earlier step gave the lowest such product that a search found, whatever its barrier. Their halogens were then tried in other places nearby, which gave no form over 0.1 eV lower.", "series": [{"series": "An anion takes a neighbour's proton and leaves (the earlier steps: 2 × HCl)", "what_changes": "the surface and its site", "here": "bare rutile SnO₂(110); OH"}], "method": {"slab": "The slab was cut from the bulk crystal, with 4 trilayers, of which the lowest 2 are held. Its back is bare and relaxed. For this record DFT relaxed all but the 72 held atoms of the slab's 148 (Sn₄₈H₂O₉₆Cl₂), in a periodic cell of 11.71 by 11.71 Å at 70° (1.29 nm²) that is 27.5 Å high. The cell's sides and the held atoms' places were set beforehand, with our DFT code, another plane-wave PAW code.", "dft": "Plane-wave PAW DFT in VASP 6.6.1, with a cutoff of 500 eV, the Γ point alone, Gaussian smearing of 0.01 eV and a dipole correction. Each gas is one molecule in a box, at the same cutoff. The PAW datasets are VASP's Cl_h, H_GW, O_GW_new and Sn_d, whose projectors are applied in real space on slabs. Structures were converged on r²SCAN+rVV10's own forces, to 0.03 eV/Å unless a doubt says otherwise, by our optimiser, in which a learned potential only chooses the next point. Each energy is then a single point from a fresh start, with its total moment held at a whole number. Where a closed shell on a slab had orbitals that polarise easily, or a narrow gap, a start with opposed moments was tried too, and a triplet if that won, if the gap was narrow or, in r²SCAN+rVV10, if one atom had filled and empty levels close together. A molecule with a small gap was tried at other total moments. Other methods began from r²SCAN+rVV10's moments, and on a slab kept an open shell's total. The lowest state is given, and that search can miss a lower one. The values in HSE06-D3(BJ), rev-vdW-DF2 and RPBE are such single points on r²SCAN+rVV10's structures, and not those methods' own minima or saddles. RPBE has no dispersion term, so can put a state that dispersion binds, as it does a large adsorbed molecule, far too high. Short launches in RPBE start each run, seed its spins, and print the charges of r²SCAN+rVV10's orbitals, which they then hold still. Their energies and forces, of which VASP can warn, aren't used. HSE06's exact exchange is on VASP's coarser grid (PRECFOCK = Fast), which by an estimate puts about 1% of such cases off by 0.02 to 0.05 eV, or over 10% of a small value.", "search": "Paths were searched with the potential PET-MAD (PET-MAD-S 1.6, learned from r²SCAN without spin), with D3(BJ) added. From 2 choices of reacting atoms it relaxed 96 poses with the bonds half made, tried to climb from 2 of them to saddles, and drove the bonds from 10 other starts, and found 12 paths, repeats included. 2 of the lowest paths were then tried in DFT. The record gives the lowest, preferring those without side reactions. Each saddle has a negative curvature in DFT, and was followed down on both sides. A lower path, or another reaction altogether, may exist. Beside those counts, a second search from 22 new starts, with another learned potential, offered DFT one further path. The lowest product was also sought by a second search, from new starts.", "zero_point_terms": "They are harmonic, from the vibrations of 15 atoms at and around the reacting bonds, with all the others held. DFT's are from central differences of 0.03 Å, which soften the turning of an X–H, so that a free H₂'s or HF's reads up to about 200i cm⁻¹. "}, "known_errors": ["This sort of step hasn't been checked against measurements. Where 17 saddles from the same search were set against experiments, mostly for small molecules on silicon and metals, r²SCAN+rVV10's energy from the gas was off by 0.38 eV on average (70% of their mean size), and too low in 16. These checks, and any counts of repeated searches, are from calculations in our DFT code, another code. The quickest 26 of 28 steps that were searched afresh in both codes had the same sort of outcome, though in one a search found only a part of the path. Their r²SCAN+rVV10 barriers and other energies differed by a mean 0.018 eV (under 2%), and by at most 0.05 eV but for two reaction energies (0.13 and 0.28 eV), whose searches probably found different products. The other 2 weren't compared.", "In a random 44 steps with a whole barrier, a harder search from another seed moved that by a mean 0.04 eV (3%), and lowered no highest saddle by over 0.05 eV, but in two it found only a barrier 0.3 or 0.5 eV (5 or 48%) higher. Of eight with a partial or stray path, it lowered one by 1.05 eV (75% of those barriers' mean). Of 11 with no barrier, it gave a saddle in one. ", "Energies are electronic ones, extrapolated to no smearing, with no zero-point, thermal or entropy terms and no spin–orbit coupling. They hold for this slab and coverage, and the slab's size wasn't varied for this case.", "A surface that earlier steps prepared may not be in its lowest form. "], "doubts": ["Binding on this face changes with the number of layers. On the bare slab, split water is bound about 0.1 eV (6%) more weakly than with five or six."], "reacting_bonds": {"mechanism_searched": "A proton moves from OH to OH, which leaves as H₂O.", "site_and_mechanism": "directly", "bonds_to_form": ["O139–H148"], "bonds_to_break": ["O140–H148"], "bonds_free_to_break_or_stay": ["O139–Sn121", "O139–Sn126"]}, "outcome": "One saddle was found on the path. The step's largest rise is from the surface before the step to the products apart.", "values": [{"quantity": "barrier", "definition": "The energy of the saddle less that of the surface before the step.", "eV": {"r²SCAN+rVV10": 2.35, "HSE06-D3(BJ)": 2.34, "rev-vdW-DF2": 2.14, "RPBE": 2.07}, "agreement": "The slab's 3 methods with dispersion span 0.21 eV, or 9% of r²SCAN+rVV10's value.", "zero_point_term_to_add_eV": {"r²SCAN+rVV10": -0.13}}, {"quantity": "reverse barrier", "definition": "The energy of the saddle less that of the path's end.", "eV": {"r²SCAN+rVV10": 0.71, "HSE06-D3(BJ)": 0.67, "rev-vdW-DF2": 0.69, "RPBE": 0.7}, "agreement": "The slab's 3 methods with dispersion span 0.04 eV, or 6% of r²SCAN+rVV10's value.", "zero_point_term_to_add_eV": {"r²SCAN+rVV10": -0.1}}, {"quantity": "largest rise", "definition": "Each method's own largest rise from one state to a later one, between the reactants and the products, among the states that it calculated. In r²SCAN+rVV10 it's from the surface before the step to the products apart. In r²SCAN+rVV10 its surface after the step lies 1.18 eV above the lowest product found, so a better way to the gas may need up to that much less.", "eV": {"r²SCAN+rVV10": 3.67, "HSE06-D3(BJ)": 3.53, "rev-vdW-DF2": 3.2, "RPBE": 2.52}, "agreement": "The slab's 3 methods with dispersion span 0.47 eV, or 13% of r²SCAN+rVV10's value.", "zero_point_term_to_add_eV": {"r²SCAN+rVV10": -0.13}}, {"quantity": "reaction energy", "definition": "The energy of the products apart less that of the surface before the step. It's negative where the step releases energy. The surface after was relaxed from this path's end, and may not be in its lowest form.", "eV": {"r²SCAN+rVV10": 3.67, "HSE06-D3(BJ)": 3.53, "rev-vdW-DF2": 3.2, "RPBE": 2.52}, "agreement": "The slab's 3 methods with dispersion agree on the sign, and span 0.47 eV, or 13% of r²SCAN+rVV10's value. RPBE, without dispersion, has the same sign as r²SCAN+rVV10.", "zero_point_term_to_add_eV": {"r²SCAN+rVV10": -0.13}}, {"quantity": "reaction energy to the lowest product found", "definition": "The same equation's energy, to the lowest product of a separate search over sites and conformers, which a learned potential proposed and DFT relaxed. No path to that product was calculated. This case's series take this value. Its route or site: directly. In it Sn121 is bonded to O140, O133, O110, O130, O109 and Cl147; Sn126 is bonded to O144, O138, O114, O129, O109 and Cl147; O140 is bonded to Sn121 and Sn122. The lowest product also has Sn121–Cl147 and Sn126–Cl147 formed, and Sn119–Cl147 parted, which its energy includes.", "eV": {"r²SCAN+rVV10": 2.49, "HSE06-D3(BJ)": 2.38, "rev-vdW-DF2": 2.14, "RPBE": 1.61}, "agreement": "The slab's 3 methods with dispersion agree on the sign, and span 0.35 eV, or 14% of r²SCAN+rVV10's value. RPBE, without dispersion, has the same sign as r²SCAN+rVV10."}, {"quantity": "reaction energy before anything leaves", "definition": "The energy of the path's end less that of the surface before the step.", "eV": {"r²SCAN+rVV10": 1.65, "HSE06-D3(BJ)": 1.66, "rev-vdW-DF2": 1.45, "RPBE": 1.37}, "agreement": "The slab's 3 methods with dispersion agree on the sign, and span 0.21 eV, or 13% of r²SCAN+rVV10's value. RPBE, without dispersion, has the same sign as r²SCAN+rVV10.", "zero_point_term_to_add_eV": {"r²SCAN+rVV10": -0.03}}, {"quantity": "desorption energy of what leaves", "definition": "The energy of the products apart less that of the path's end. It includes the surface's relaxation afterwards, and no barrier to it was searched for. In r²SCAN+rVV10 its surface after the step lies 1.18 eV above the lowest product found, so a better way to the gas may need up to that much less.", "eV": {"r²SCAN+rVV10": 2.03, "HSE06-D3(BJ)": 1.86, "rev-vdW-DF2": 1.75, "RPBE": 1.15}, "agreement": "The slab's 3 methods with dispersion agree on the sign, and span 0.28 eV, or 14% of r²SCAN+rVV10's value. RPBE, without dispersion, has the same sign as r²SCAN+rVV10.", "zero_point_term_to_add_eV": {"r²SCAN+rVV10": -0.09}}], "rate_constants": {"about": "log₁₀ of rates in s⁻¹ over one saddle at one site, by harmonic transition-state theory. Each takes its method's energies, and r²SCAN+rVV10's quantum vibrations of the atoms that the zero-point terms cover, with those under 50 cm⁻¹ raised to that. The spread is that of the methods with dispersion. It isn't the whole error, since tunnelling, other paths, anharmonic motion and the other atoms' entropy are left out. None is given where a barrier is too low for the theory, or from a molecule that the method binds by under 3kT. They haven't been checked against measurements, and aren't rates of growth or etching.", "tables": [{"of": "From the surface before the step over the saddle. The products lie above this saddle, so the whole step can be far slower.", "rates": [{"celsius": 25, "log10_per_second": {"r²SCAN+rVV10": -24.6, "HSE06-D3(BJ)": -24.3, "rev-vdW-DF2": -21.0, "RPBE": -19.8}, "spread_in_decades": 3.6}, {"celsius": 250, "log10_per_second": {"r²SCAN+rVV10": -8.2, "HSE06-D3(BJ)": -8.1, "rev-vdW-DF2": -6.1, "RPBE": -5.5}, "spread_in_decades": 2.1}, {"celsius": 600, "log10_per_second": {"r²SCAN+rVV10": 0.5, "HSE06-D3(BJ)": 0.6, "rev-vdW-DF2": 1.8, "RPBE": 2.1}, "spread_in_decades": 1.3}]}, {"of": "Backwards from the path's end over the saddle.", "rates": [{"celsius": 25, "log10_per_second": {"r²SCAN+rVV10": 2.4, "HSE06-D3(BJ)": 2.9, "rev-vdW-DF2": 2.7, "RPBE": 2.4}, "spread_in_decades": 0.5}, {"celsius": 250, "log10_per_second": {"r²SCAN+rVV10": 7.0, "HSE06-D3(BJ)": 7.3, "rev-vdW-DF2": 7.1, "RPBE": 7.0}, "spread_in_decades": 0.3}, {"celsius": 600, "log10_per_second": {"r²SCAN+rVV10": 9.4, "HSE06-D3(BJ)": 9.6, "rev-vdW-DF2": 9.5, "RPBE": 9.4}, "spread_in_decades": 0.2}]}]}, "states": {"about": "All of these are r²SCAN+rVV10's, unless a key names another method. An atom's number is its place in the cell, and a bonded neighbour is any atom within about 1.3 times the sum of the covalent radii, which at a saddle can be a mere contact. Energies count from the surface before the step, with any arriving gas far away. An imaginary wavenumber is from DFT's curvature along a direction that the optimiser's model gave, so its size is roughly a lower limit. Stiff vibrations are the harmonic ones above 1300 cm⁻¹, of the atoms around the reacting bonds alone. A slab's gap and edges are those of the whole thin slab at its k-points, surface states and underside included, so they aren't the material's own. Where a molecule has no bound empty level, its LUMO is a state of its box. The dipole is the whole cell's, and is positive where its positive end is on top. Bader's charges are from VASP's smooth valence density, in basins that critic2 found, and in tests lay up to 0.23 e from those of our DFT code (about 6% of Si's, and 10% of H's). ", "in_order": [{"state": "the surface before the step", "is": "a minimum", "energy_eV": 0.0, "lengths_Å": {"O139–H148": 3.34, "O140–H148": 0.98, "O139–Sn121": 2.1, "O139–Sn126": 2.13}, "stiff_vibrations_per_cm": [3442, 3452], "bonded_neighbours_Å": {"Sn121": "O130 2.04, O133 2.04, O109 2.06, O110 2.06, O140 2.10, O139 2.10", "Sn126": "O144 1.97, O138 2.06, O114 2.08, O129 2.09, O109 2.11, O139 2.13", "O139": "H146 0.98, Sn121 2.10, Sn126 2.13", "O140": "H148 0.98, Sn121 2.10, Sn122 2.13", "H148": "O140 0.98"}, "bader_charges_e": {"Sn121": 2.58, "Sn126": 2.55, "O139": -1.29, "O140": -1.3, "H148": 0.66}, "gap_eV": {"r²SCAN+rVV10": 1.45, "HSE06-D3(BJ)": 2.44}, "band_edges_from_the_vacuum_eV": {"r²SCAN+rVV10": {"highest_filled": -7.85, "lowest_empty": -6.4}, "HSE06-D3(BJ)": {"highest_filled": -8.68, "lowest_empty": -6.24}}, "dipole_e_Å": -0.06}, {"state": "the path's start", "is": "a minimum", "energy_eV": 0.0, "lengths_Å": {"O139–H148": 3.34, "O140–H148": 0.98, "O139–Sn121": 2.1, "O139–Sn126": 2.13}}, {"state": "the saddle", "is": "a saddle", "energy_eV": 2.35, "lengths_Å": {"O139–H148": 1.25, "O140–H148": 1.26, "O139–Sn121": 2.12, "O139–Sn126": 3.28}, "angles_deg": {"O140–H148–O139": 141, "Sn121–O139–H148": 73, "Sn126–O139–H148": 150}, "imaginary_wavenumber_per_cm": 1305, "stiff_vibrations_per_cm": [1328, 1746, 3457], "bonded_neighbours_Å": {"Sn121": "O110 2.03, O140 2.04, O130 2.05, O133 2.05, O109 2.06, O139 2.12, H148 2.13", "Sn126": "O144 1.96, O114 2.01, O138 2.04, O109 2.05, O129 2.08", "O139": "H146 0.98, H148 1.25, Sn121 2.12", "O140": "H148 1.26, Sn122 2.03, Sn121 2.04", "H148": "O139 1.25, O140 1.26, Sn121 2.13"}, "bader_charges_e": {"Sn121": 2.55, "Sn126": 2.46, "O139": -1.29, "O140": -1.27, "H148": 0.63}, "gap_eV": {"r²SCAN+rVV10": 1.28, "HSE06-D3(BJ)": 2.18}, "dipole_e_Å": -0.22}, {"state": "the path's end", "is": "a minimum", "energy_eV": 1.65, "lengths_Å": {"O139–H148": 0.97, "O140–H148": 3.27, "O139–Sn121": 2.37, "O139–Sn126": 2.4}, "stiff_vibrations_per_cm": [1597, 2511, 3706], "bonded_neighbours_Å": {"Sn121": "O140 1.97, O110 2.02, O130 2.05, O133 2.05, O109 2.09, O139 2.37", "Sn126": "O144 1.96, O114 2.02, O138 2.04, O109 2.07, O129 2.08, O139 2.40", "O139": "H148 0.97, H146 1.04, Sn121 2.37, Sn126 2.40", "O140": "Sn121 1.97, Sn122 2.00", "H148": "O139 0.97"}, "bader_charges_e": {"Sn121": 2.52, "Sn126": 2.51, "O139": -1.34, "O140": -1.19, "H148": 0.7}, "gap_eV": {"r²SCAN+rVV10": 1.28, "HSE06-D3(BJ)": 2.19}, "dipole_e_Å": 0.05}, {"state": "the surface after the step", "is": "a minimum", "bonded_neighbours_Å": {"Sn121": "O140 1.96, O110 1.99, O133 2.04, O130 2.05, O109 2.07", "Sn126": "O144 1.96, O114 1.99, O138 2.03, O109 2.06, O129 2.08", "O140": "Sn121 1.96, Sn122 2.01"}, "bader_charges_e": {"Sn121": 2.45, "Sn126": 2.45, "O140": -1.16}, "gap_eV": {"r²SCAN+rVV10": 1.17, "HSE06-D3(BJ)": 2.06}, "band_edges_from_the_vacuum_eV": {"r²SCAN+rVV10": {"highest_filled": -8.01, "lowest_empty": -6.84}, "HSE06-D3(BJ)": {"highest_filled": -8.75, "lowest_empty": -6.68}}, "dipole_e_Å": -0.35}, {"state": "the leaving gas", "is": "a molecule of H₂O", "lengths_Å": {"O139–H148": 0.96}, "stiff_vibrations_per_cm": [1635, 3779, 3882], "bonded_neighbours_Å": {"O139": "H148 0.96, H146 0.96", "H148": "O139 0.96"}, "bader_charges_e": {"O139": -1.22, "H148": 0.61}, "homo_lumo_gap_eV": {"r²SCAN+rVV10": 7.2, "HSE06-D3(BJ)": 7.96}}]}, "structures": {"about": "Positions in Å of the reacting groups and the atoms that hold them, with the vacuum along +z. The minima and saddles are r²SCAN+rVV10's. The slab is periodic in its plane, so two bonded atoms may be printed a cell apart.", "the path's start": "O109 -0.04 -0.05 16.28; O110 2.65 1.88 16.28; O114 -2.63 -1.93 16.24; Sn121 1.31 0.92 17.51; Sn122 4.01 2.80 17.61; Sn126 -1.40 -0.96 17.61; O129 -0.11 -2.62 17.62; O130 2.42 -0.79 17.51; O133 0.20 2.63 17.51; O138 -2.52 0.75 17.46; O139 -0.02 0.05 18.89; O140 2.63 1.79 18.89; O144 -2.61 -1.84 18.89; H146 -0.46 0.69 19.49; H148 3.08 1.15 19.49", "the saddle": "O109 -0.04 -0.04 16.38; O110 2.72 1.91 16.23; O114 -2.67 -1.97 16.21; Sn121 1.40 0.97 17.45; Sn122 4.01 2.77 17.74; Sn126 -1.46 -1.03 17.50; O129 -0.11 -2.60 17.64; O130 2.43 -0.80 17.46; O133 0.18 2.63 17.41; O138 -2.49 0.73 17.49; O139 0.72 0.52 19.41; O140 2.62 1.80 18.85; O144 -2.59 -1.84 18.87; H146 -0.01 1.10 19.73; H148 1.76 1.19 19.54", "the path's end": "O109 0.00 -0.03 16.37; O110 2.71 1.89 16.21; O114 -2.64 -1.97 16.21; Sn121 1.44 0.98 17.49; Sn122 4.00 2.76 17.75; Sn126 -1.42 -1.01 17.51; O129 -0.10 -2.61 17.67; O130 2.40 -0.83 17.59; O133 0.17 2.60 17.46; O138 -2.49 0.73 17.47; O139 -0.08 0.16 19.12; O140 2.60 1.81 18.84; O144 -2.58 -1.83 18.87; H146 -0.63 0.94 19.52; H148 0.33 -0.32 19.85"}, "run_times": ["search for the lowest product with the learned potential PET-MAD and D3(BJ), 3 runs (146 to 148 atoms): 197 to 372 s each on 16 vCPUs (AMD EPYC, Intel Xeon).", "r²SCAN+rVV10 relaxation in VASP, with the learned potential PET-MAD choosing the steps (144 atoms): 1,544 s on 16 vCPUs (AMD EPYC).", "r²SCAN+rVV10 single point in VASP, after a rough start in RPBE, 16 runs (144 to 148 atoms): 316 to 5,321 s each on 32 vCPUs (AMD EPYC, Intel Xeon).", "r²SCAN+rVV10 relaxation of a molecule in VASP, with the learned potential PET-MAD choosing the steps, 2 runs (2 to 3 atoms): 57 to 109 s each on 8 vCPUs (AMD EPYC).", "r²SCAN+rVV10 single point of a molecule in VASP, after a rough start in RPBE, 2 runs (2 to 3 atoms): 88 to 91 s each on 8 vCPUs (AMD EPYC).", "r²SCAN+rVV10 relaxation in VASP, with the learned potential PET-MAD choosing the steps, 10 runs (145 to 148 atoms): 507 to 1,251 s each on 32 vCPUs (AMD EPYC, Intel Xeon).", "relaxations with the learned potential PET-MAD and D3(BJ), 3 runs (145 to 148 atoms): 186 to 764 s each on 8 vCPUs (AMD EPYC).", "search for the step's paths with the learned potential PET-MAD and D3(BJ) (148 atoms): 1,031 s on 16 vCPUs (AMD EPYC).", "starts for a second search with the learned potential PET-MAD and D3(BJ) (148 atoms): 675 s on 8 vCPUs (AMD EPYC).", "searches for saddles and their ends with a learned potential, and not DFT (148 atoms): 8 s on one shared H100.", "single points on a second search's paths with the learned potential PET-MAD and D3(BJ) (148 atoms): 66 s on 4 vCPUs (AMD EPYC).", "r²SCAN+rVV10 search for saddles and their ends in VASP, with the learned potential PET-MAD choosing the steps (148 atoms): 5,469 s on 32 vCPUs (AMD EPYC).", "first guesses at the step's saddles with the learned potential PET-MAD and D3(BJ) (148 atoms): 311 s on 16 vCPUs (Intel Xeon).", "relaxations with a learned potential, and not DFT (145 atoms): 9 s on one shared H100.", "checks of the proposed structures with the learned potential PET-MAD and D3(BJ) (148 atoms): 41 s on 8 vCPUs (AMD EPYC).", "rev-vdW-DF2 single point in VASP, after a rough start in RPBE, 5 runs (145 to 148 atoms): 612 to 1,299 s each on 16 vCPUs (AMD EPYC).", "RPBE single point in VASP, after a rough start in RPBE, 5 runs (145 to 148 atoms): 942 to 1,020 s each on 16 vCPUs (AMD EPYC, Intel Xeon).", "HSE06-D3(BJ) single point in VASP, after a rough start in RPBE, 5 runs (145 to 148 atoms): 1,358 to 2,287 s each on 32 vCPUs (AMD EPYC, Intel Xeon).", "rev-vdW-DF2 single point of a molecule in VASP, after a rough start in RPBE (3 atoms): 35 s on 8 vCPUs (Intel Xeon).", "RPBE single point of a molecule in VASP, after a rough start in RPBE (3 atoms): 17 s on 8 vCPUs (Intel Xeon).", "HSE06-D3(BJ) single point of a molecule in VASP, after a rough start in RPBE (3 atoms): 21 s on 8 vCPUs (AMD EPYC).", "r²SCAN+rVV10 force constants by finite differences in VASP, 4 runs (145 to 148 atoms): 8,183 to 18,234 s each on 32 vCPUs (AMD EPYC).", "r²SCAN+rVV10 force constants by finite differences in VASP (3 atoms): 392 s on 8 vCPUs (AMD EPYC)."]}